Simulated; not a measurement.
{"formula": "Ti3Pd2Zn", "space_group": "Pmmm", "property": "relaxed structure and formation energy", "method": {"name": "r²SCAN", "program": "dft", "known_error": "On alloys and other crystals with few anions or none in our tests, it missed measured formation enthalpies by 0.05 eV per atom and volumes by 1.5% on average. Its competing phases and elements may have used any of our builds. Put on one zero, their energies agreed within 0.13 meV per atom in nine of ten, but about one magnetic run in fifty ended in another state."}, "notes": ["A learned potential took the relaxation's first steps, and DFT finished it. No distortion of lower symmetry was looked for, except any that an order of spins or orbitals brings, so the crystal may be unstable against one.", "The hull is built from a list of measured and predicted phases of these elements, in the same method. Most of those were relaxed by a learned potential and then loosely by DFT, which in a few left the potential's cell as it was.", "In our tests the cohesive energies of 22 transition metals missed by 0.4 eV per atom on average, and a compound carries its elements' errors in proportion.", "The states at the Fermi level are averaged over about 0.1 eV.", "A label such as Ti1 counts that element's sites, in the structure's order.", "The formation energy is relative to ω-Ti (lower in r²SCAN than its usual form), fcc Pd (ferromagnetic in r²SCAN, unlike the real metal; the moments lower that metal by about 10 meV per Pd atom) and hcp Zn.", "Our list of phases has no other structure of this formula, so none was compared.", "r²SCAN can give a metal moments that are too large, or that the real one lacks, and can choose the wrong order."], "values": {"formation_energy_eV_per_atom": -0.444, "energy_above_hull_meV_per_atom": 45, "cohesive_energy_eV_per_atom": 4.4, "band_gap_eV": 0.0, "states_at_fermi_level_per_eV_per_atom": 0.73, "unenhanced_sommerfeld_coefficient_mJ_per_K2_per_mol_of_atoms": 1.72, "density_g_per_cm3": 7.58, "volume_Å3_per_atom": 15.41, "magnetic_order": "antiferromagnetic", "kind_of_order_is_decided_in_this_method": true, "net_moment_μB_per_formula_unit": 0.0, "dimensions_of_bonding": 3, "is_polar": false, "nearest_neighbours_Å": {"Ti–Pd": 2.78, "Ti–Zn": 2.78}, "neighbours": {"Ti1": "8 Pd at 2.79 Å and 4 Ti (2 at 2.82 and 2 at 2.83 Å) [cuboctahedron]", "Ti2": "4 Zn at 2.78 Å, 4 Pd at 2.78 Å and 4 Ti (1 at 2.78, 1 at 2.82 and 2 at 2.83 Å) [cuboctahedron]", "Pd": "8 Ti (4 at 2.78 and 4 at 2.79 Å), 1 Zn at 2.78 Å and 3 Pd (2 at 2.83 and 1 at 2.85 Å) [cuboctahedron]", "Zn": "8 Ti at 2.78 Å, 2 Pd at 2.78 Å and 2 Zn at 2.83 Å [cuboctahedron]"}, "lowest_mixture_of_other_formulas": [{"formula": "Ti2Pd", "space_group": "I4/mmm", "share_of_atoms": 0.5, "formation_energy_eV_per_atom": -0.453, "structure_is_from": "the Materials Project"}, {"formula": "TiPdZn", "space_group": "P6_3/mmc", "share_of_atoms": 0.5, "formation_energy_eV_per_atom": -0.524, "structure_is_by_analogy": true}], "energy_above_that_mixture_meV_per_atom": 45}, "structure": {"cell": {"a": 2.825, "b": 3.887, "c": 8.421}, "sites": [["Ti", "1a", 0, 0, 0], ["Ti", "2q", 0, 0, 0.3347], ["Pd", "2t", 0.5, 0.5, 0.1694], ["Zn", "1h", 0.5, 0.5, 0.5]], "relaxed_in": "r²SCAN", "before_relaxation": {"source": "a calculated one from the Alexandria database", "space_group": "P4/mmm", "cell": {"a": 3.307, "c": 8.672}, "sites": [["Ti", "1a", 0, 0, 0], ["Ti", "2g", 0, 0, 0.3336], ["Pd", "2h", 0.5, 0.5, 0.169], ["Zn", "1d", 0.5, 0.5, 0.5]]}}, "notes_on_the_results": {"notes": ["The crystal's relaxation began in space group P4/mmm with 6 atoms in the primitive cell, and didn't keep that symmetry."]}, "run_times": {"relaxation_and_ground_state": ["The learned potential PET-MAD, first guess at the structure, which DFT may not use (6 atoms): 12 s on 4 vCPUs (AMD EPYC).", "r²SCAN single point, 32 runs: from 6 s (6 atoms, 324 k-points, light settings) to 45 s (12 atoms, 192 k-points, spin-polarised, light settings) on 4 vCPUs (Intel Xeon), summing to 14 min.", "r²SCAN single point, 5 runs (12 atoms, spin-polarised): from 18 s to 49 s (both of those: 512 k-points) on 16 vCPUs (Intel Xeon), summing to 2.5 min.", "r²SCAN relaxation, 13 runs (spin-polarised): from 6 s (6 atoms, 384 k-points, 5 steps) to 2.2 min (12 atoms, 192 k-points, 15 steps) on 16 vCPUs, summing to 7.8 min.", "r²SCAN single point (12 atoms, 200 k-points, spin-polarised, light settings): 8.4 min on 4 vCPUs (Intel Xeon).", "r²SCAN single point with band energies (12 atoms, 512 k-points, bands at 238 k-points, spin-polarised): 80 s on 16 vCPUs (Intel Xeon).", "Together these used 4.6 vCPU-hours."]}}